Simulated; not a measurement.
{"formula": "Cu3PSe2S2", "space_group": "Pmn2_1", "property": "surface energy and band edges", "of": {"face": "(1 0 0)", "terminations": ["half a plane of S, with 2 Cu at 0.11 Å beneath it as cut", "half a plane of S, with CuPSe2 at 1.73 Å beneath it as cut"]}, "method": {"name": "r²SCAN on a slab", "program": "dft"}, "notes": ["The cut leaves half of one plane on each side, and a face that ends in a whole plane can have very different values.", "The cut breaks 6.2 Cu–S (2.25 to 2.32 Å), 4.9 Cu–Se (2.39 to 2.42 Å) and 1.2 P–S (2.12 Å) bonds per nm², for the two new faces together.", "The slab's two sides differ, so its energy and stress are their means, and any pair of numbers is in the order of the terminations.", "The slab is bare and stoichiometric. A learned potential (PET-OMat) chose its cut.", "The remaining notes are on the crystal's structure and ground state.", "r²SCAN puts Cu's and Ag's filled d levels too high, so such a compound's gap is typically 0.6 to 1.1 eV too narrow, and can close."], "caution": "Some of these results are doubtful; see the notes after them.", "values": {"mean_surface_energy_J_per_m2": null, "ionisation_energy_eV": null, "electron_affinity_eV": null}, "structure": {"cell": {"a": 7.371, "b": 6.509, "c": 6.238}, "sites": [["Cu", "2a", 0, 0.1721, 0], ["Cu", "4b", 0.2476, 0.3406, 0.4621], ["P", "2a", 0, 0.8188, 0.492], ["Se", "2a", 0, 0.1435, 0.6127], ["Se", "2a", 0, 0.8241, 0.1311], ["S", "4b", 0.2348, 0.6623, 0.6016]], "relaxed_in": "r²SCAN", "starting_structure": "a calculated one from the Materials Project", "slab": {"atoms": 96, "thickness_A": 22.1, "surface_cell": {"a": 6.51, "b": 12.48, "gamma": 90.0}}}, "ground_state": {"method": "r²SCAN", "program": "dft", "energy_above_hull_meV_per_atom": 19, "magnetic_order": "none"}, "notes_on_the_results": {"notes": ["As cut, the slab has an electric field inside, from a polar cut or from charge that passes between its sides, and it wasn't relaxed. Another termination of this face needn't have one. Such a field tilts a slab's levels, and makes its energy depend on its thickness. So its figures are unreliable, and none is given as a value."], "on_the_method": {"known_error": "None applies, since it gives no value."}}, "run_times": {"this_property": ["The learned potential PET-OMat, first guess at the structure, which DFT may not use (16 atoms): 7 s on 4 vCPUs (AMD EPYC).", "The learned potential PET-OMat, screening and relaxations of candidate slabs, 3 runs (at most 128 atoms): from 42 s (1 face) to 6.1 min (14 faces) on 16 vCPUs, summing to 8.8 min.", "r²SCAN relaxation in a fixed cell, 9 runs (cell with vacuum): from 27 s (32 atoms, 12 k-points, 6 steps) to 2.5 min (48 atoms, 36 k-points, 7 steps) on 16 vCPUs (AMD EPYC), summing to 10 min.", "r²SCAN single point, 16 runs: from 18 s (48 atoms, 6 k-points, cell with vacuum) to 6.5 min (96 atoms, 45 k-points, cell with vacuum) on 16 vCPUs (AMD EPYC), summing to 22 min.", "r²SCAN single point, 6 runs: from 29 s (16 atoms, 5×5×5 k-mesh) to 65 s (32 atoms, 20 k-points, cell with vacuum) on 4 vCPUs (AMD EPYC), summing to 3.9 min.", "r²SCAN single point with band energies, 3 runs (cell with vacuum): from 52 s (48 atoms, 20 k-points, bands at 16 k-points) to 2.3 min (80 atoms, 15 k-points, bands at 14 k-points) on 16 vCPUs (AMD EPYC), summing to 4.7 min.", "r²SCAN single point with band energies, 2 runs (16 atoms, bands at 1 k-point): 20 s (54 k-points) and 22 s (64 k-points) on 4 vCPUs (AMD EPYC).", "HSE06 single point with band energies (16 atoms, 54 k-points, bands at 3 k-points): 57 s on 16 vCPUs (AMD EPYC).", "HSE06 single point, 4 runs (cell with vacuum): from 79 s (32 atoms, 9 k-points) to 3.7 min (32 atoms, 16 k-points) on 16 vCPUs (AMD EPYC), summing to 8.8 min.", "Together these used 15 vCPU-hours.", "These runs were for 5 cuts of its faces together."]}}